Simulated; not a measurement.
{"formula": "SrPd2In4", "space_group": "Pnma", "property": "Bader charges", "method": {"name": "r²SCAN, with Bader's analysis of the density", "program": "our DFT code", "known_error": "In our tests on over 100 crystals, our DFT code's and VASP's mean charges of an element differed by 0.01 e in the median, and by about 0.3 e at most, in perchlorates, where our DFT code's match a calculation with all the electrons."}, "notes": ["Sites are numbered by element in the order of the structure's list, and are given only where an element's atoms differ by 0.05 e or more.", "A Bader charge is not an oxidation state: in a salt it's usually smaller, and in an alloy it also counts how the atoms share the space.", "Our own script averages the atoms' charges, and gives any maximum of the density on a bond between two like atoms of a non-metal or metalloid to those atoms.", "Electrons between the atoms, as in an electride, count as an atom's unless the density has a maximum there."], "structure": {"cell": {"a": 18.586, "b": 4.647, "c": 7.296}, "sites": [["Sr", "4c", 0.1399, 0.25, 0.0266], ["Pd", "4c", 0.2172, 0.25, 0.5385], ["Pd", "4c", 0.4625, 0.25, 0.7522], ["In", "4c", 0.0706, 0.25, 0.4911], ["In", "4c", 0.3067, 0.25, 0.2363], ["In", "4c", 0.3144, 0.25, 0.8317], ["In", "4c", 0.4655, 0.25, 0.3447]], "relaxed_in": "r²SCAN", "starting_structure": "a calculated one from the Alexandria database"}, "values": {"mean_charges_e": {"Sr": 1.32, "Pd": -0.98, "In": 0.16}, "charges_of_unlike_sites_e": {"In1": 0.38, "In2": 0.05, "In3": 0.15, "In4": 0.05}, "mean_basin_volumes_Å3": {"Sr": 18.7, "Pd": 23.4, "In": 23.0}}, "ground_state": {"method": "r²SCAN", "program": "our DFT code", "energy_above_hull_meV_per_atom": 28, "magnetic_order": "none"}, "run_times": {"this_property": ["Our DFT code, r²SCAN single point with Bader charges (28 atoms, 140 k-points): 77 s on 16 vCPUs (Intel Xeon)."]}}